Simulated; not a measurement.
{"formula": "ScHfCo2", "space_group": "Fm-3m", "property": "magnetic moments under pressure", "method": {"name": "r²SCAN, from cells of slightly less and more volume with the shape and atoms relaxed, at 0 K", "program": "dft", "known_error": "In our tests of r²SCAN on three strongly magnetic metals, the net moment's fall with pressure was within 12% of the measured one in two of them, but three times too small in YFe₂, and in 29 crystals whose d ln m/d ln V was 1 or more, another meta-GGA found no magnetic order in half, and typically differed by a factor of two in the rest."}, "notes": ["The values leave out spin–orbit coupling.", "The remaining notes are on the crystal's structure and ground state.", "r²SCAN puts the magnetic metals Cr, Fe and Co too low in energy beside many of their compounds, so one that has been made can seem unstable, most of all where that element is among its competing phases.", "r²SCAN can give a metal moments that are too large, or that the real one lacks, and can choose the wrong order."], "values": {"log_moment_slope_with_log_volume": 1.76, "hydrostatic_bulk_modulus_GPa": 131}, "structure": {"cell": {"a": 6.296}, "sites": [["Sc", "4a", 0, 0, 0], ["Hf", "4b", 0.5, 0.5, 0.5], ["Co", "8c", 0.25, 0.25, 0.25]], "relaxed_in": "r²SCAN", "starting_structure": "a calculated one from the Materials Project"}, "ground_state": {"method": "r²SCAN", "program": "dft", "energy_above_hull_meV_per_atom": 7, "magnetic_order": "ferromagnetic"}, "notes_on_the_results": {"notes": ["With 2% less and more volume (steps of 0.02 in ln V), and the shape and atoms relaxed, in the same magnetic order, the pressure changes by +2.74 and −2.51 GPa, which is a bulk modulus of 131 GPa.", "The integral of the spin density's size, which is 0.97 μB per atom, changes by −3.50% when squeezed and by +3.55% when stretched, so d ln m/d ln V is 1.76. The net moment changes by +0.006 and −0.007 μB per formula unit.", "The remaining notes are on the crystal's structure and ground state.", "The crystal lies 7 meV per atom above another structure of this formula, one from Alexandria in space group P4/mmm."]}, "run_times": {"this_property": ["r²SCAN relaxation in a fixed cell, 3 runs (4 atoms, 15×15×15 k-mesh, spin-polarised, 1 step): 5 to 9 s each on 16 vCPUs, summing to 21 s."]}}